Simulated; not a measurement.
{"formula": "BaAu2SnTe4", "space_group": "I222", "property": "band gap", "method": {"name": "HSE06, without phonons or spin–orbit coupling, but for the values that name the coupling", "program": "dft"}, "notes": ["The change that spin–orbit coupling makes to the gap is from HSE06 made self-consistent with it.", "Coordinates of k are in the reciprocal axes of the conventional cell.", "The remaining notes are on the crystal's structure and ground state.", "The ground state's two gaps alone don't show whether spin–orbit coupling has inverted the bands."], "caution": "Some of these results are doubtful; see the notes after them.", "structure": {"cell": {"a": 7.363, "b": 8.464, "c": 8.786}, "sites": [["Ba", "2a", 0, 0, 0], ["Au", "4j", 0, 0.5, 0.167], ["Sn", "2c", 0, 0, 0.5], ["Te", "8k", 0.2199, 0.1892, 0.3184]], "relaxed_in": "r²SCAN+rVV10", "starting_structure": "a calculated one from the Alexandria database"}, "values": {"band_gap_eV": 0.39, "gap_type": "direct", "valence_top_at": "zone-boundary point k = (0, 0, 1)", "conduction_bottom_at": "zone-boundary point k = (0, 0, 1)", "least_direct_gap_eV": 0.39, "band_gap_with_spin_orbit_eV": 0.39, "least_direct_gap_with_spin_orbit_eV": 0.39}, "ground_state": {"method": "r²SCAN+rVV10", "program": "dft", "energy_above_hull_meV_per_atom": 37, "band_gap_eV": 0.09, "band_gap_with_spin_orbit_eV": 0.09, "magnetic_order": "none"}, "notes_on_the_results": {"notes": ["In so narrow a gap the coupling may have inverted the bands, which this calculation doesn't check."], "on_the_method": {"known_error": "In our tests on 27 semiconductors to which it gave under 1 eV, HSE06 missed the measured gap by 0.2 eV on average."}}, "run_times": {"this_property": ["HSE06 single point with band energies, 9 runs (8 atoms): from 26 s (3×3×3 k-mesh, bands at 4 k-points) to 59 s (4×4×4 k-mesh, bands at 4 k-points) on 16 vCPUs (AMD EPYC), summing to 6.5 min.", "HSE06+SOC single point with band energies, 3 runs (8 atoms, 45 k-points): from 3.7 min (bands at 4 k-points) to 4.9 min (bands at 2 k-points) on 32 vCPUs (AMD EPYC), summing to 13 min.", "Together these used 8.5 vCPU-hours."]}}